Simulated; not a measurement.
{"formula": "Sc2RuIn", "space_group": "P4/mmm", "property": "surface energy and work function", "of": {"face": "(1 0 1)", "termination": "half a plane of Ru, with Sc at 0.86 Å beneath it as cut"}, "method": {"name": "r²SCAN on a slab", "program": "dft", "known_error": "In our r²SCAN tests, work functions were 0.2 eV too low on average and up to 0.7 (37 faces of 16 crystals), and five elements' mean surface energies within 21% of measurement; compounds' are untested."}, "notes": ["The surface stress is rough: in our test on one face of a metal, it went from 0.8 to 1.9 N/m with the mesh and the thickness.", "The cut leaves half of one plane on each side, and a face that ends in a whole plane can have very different values.", "The cut breaks 15.5 Sc–In (3.10 Å), 15.5 Sc–Ru (2.78 Å), 7.7 Sc–Sc (3.30 Å) and 3.9 In–In (3.30 Å) bonds per nm², for the two new faces together.", "The slab is bare and stoichiometric. A learned potential (PET-OMat) chose its cut and starting positions, from which r²SCAN relaxed it. A reconstruction may have been missed, and no other thickness was tried."], "structure": {"cell": {"a": 3.297, "c": 7.112}, "sites": [["Sc", "2g", 0, 0, 0.2118], ["Ru", "1c", 0.5, 0.5, 0], ["In", "1d", 0.5, 0.5, 0.5]], "relaxed_in": "r²SCAN", "starting_structure": "a measured one from the Crystallography Open Database", "slab": {"atoms": 40, "thickness_A": 15.0, "surface_cell": {"a": 6.59, "b": 7.84, "gamma": 90.0}}}, "values": {"surface_energy_J_per_m2": 1.64, "work_function_eV": 3.65, "tensile_surface_stress_averaged_over_directions_N_per_m": 0.8, "outer_atoms_move_out_from_slab_middle_A": {"Ru": -0.43}}, "ground_state": {"method": "r²SCAN", "program": "dft", "energy_above_hull_meV_per_atom": 0, "magnetic_order": "none"}, "notes_on_the_results": {"notes": ["Another cut of this face gives 1.78 J/m², as the mean of its two sides.", "Another cut of this face gives 1.72 J/m²."]}, "run_times": {"this_property": ["The learned potential PET-OMat, first guess at the structure, which DFT may not use (4 atoms): 11 s on 4 vCPUs (AMD EPYC).", "The learned potential PET-OMat, screening and relaxations of candidate slabs, 3 runs (at most 112 atoms): from 24 s (1 face) to 89 s (14 faces) on 16 vCPUs, summing to 2.4 min.", "r²SCAN relaxation in a fixed cell (8 atoms, 121 k-points, cell with vacuum, 4 steps): 23 s on 4 vCPUs (AMD EPYC).", "r²SCAN relaxation in a fixed cell, 5 runs (cell with vacuum): from 31 s (20 atoms, 66 k-points, 4 steps) to 85 s (40 atoms, 33 k-points, 7 steps) on 16 vCPUs (AMD EPYC), summing to 4.9 min.", "r²SCAN single point, 6 runs: from 12 s (4 atoms, 2,890 k-points) to 50 s (8 atoms, 1,496 k-points) on 4 vCPUs (AMD EPYC), summing to 2.9 min.", "r²SCAN single point, 6 runs: from 15 s (8 atoms, 1,386 k-points) to 70 s (40 atoms, 68 k-points, cell with vacuum) on 16 vCPUs (AMD EPYC), summing to 4.6 min.", "Together these used 3.4 vCPU-hours.", "These runs were for 6 cuts of its faces together."]}}